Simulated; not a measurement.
{"defect": "a dangling bond on Ga, backed by three N", "passivant": "S", "place": "0.8 Å into the Al₀.₂₅Ga₀.₇₅N from interface 1, the Ga face, (0001), of Al₀.₂₅Ga₀.₇₅N under Al₂O₃", "stack": "Al₂O₃ on Al₀.₂₅Ga₀.₇₅N(0001)", "series": ["one dangling bond's passivants (at H159, a dangling bond on Ga, backed by three N) in a stack of Al₂O₃ on Al₀.₂₅Ga₀.₇₅N(0001), by the passivant", "S, at the dangling bond that H159 leaves in a stack of Al₂O₃ on Al₀.₂₅Ga₀.₇₅N(0001), and in stacks of the same bonding, by the channel's share of Al"], "model": "The clean cell has 285 atoms and is 11.5 × 11.5 Å in the plane. It repeats 13 Å of Al₀.₂₅Ga₀.₇₅N and 11 Å of amorphous Al₂O₃, with no vacuum. The cell is a periodic stack of 13 Å of Al₀.₂₅Ga₀.₇₅N(0001), at GaN's r²SCAN lattice in the plane, and 11 Å of amorphous Al₂O₃, of about 3.2 g/cm³. The alloy's Al atoms lie at random, while its band edges are those of an ordered crystal. The channel's two faces have 12 N–Al, 10 Ga–O, 4 Al–O, 3 N–H and 1 Ga–H bonds. The film has just enough oxygen to close every shell. The learned potentials NEP89 and PET-MAD melted the film and cooled it over about 110 ps, with restraints that kept the faces' chosen bonds, the layers and a small dipole, and hindered its crystallising. It was chosen from several such quenches for a clean gap and a weak field in the channel, in r²SCAN, as Al₂O₃ on GaN(0001), whose elements were then changed. r²SCAN made and undid 24 defects in it, to let it settle, and relaxed its atoms and its period. A real interface has many local structures, and this is only one model. The disorder of so small a cell leaves a built-in field of about 0.6 V/nm in the film, in HSE06, which shifts its levels with depth. The Al₂O₃ has partly ordered, following the crystal, with its O in five planes, so it is no true glass, though its band edges are taken as the glass's.", "method": "Plane-wave PAW DFT in our DFT code, with waves that fade out about a cutoff of 510 eV and end at 561, the one k-point (¼, ¼, ¼) and 0.01 eV of Gaussian smearing. The meta-GGA r²SCAN and the screened hybrid HSE06 each relaxed all the atoms, at a fixed lattice. The learned potential PET-MAD, which knows no charge, relaxed 12 starts of the bare defect and 44 with the passivant, and proposed their forms. Rough neutral single points, and then the relaxed states' orbitals, suggested which charges could be stable with the Fermi level between about -0.2 and 5.2 eV on HSE06's scale below. No charge past ±4 was tried, nor past ±2 in a cell that differs from the clean one only by an O atom or an added H. This case is an exception, as its search went on to +5. r²SCAN relaxed the likeliest forms, and any that were built by rule, with the charge +1, 0 or −1 when bare and +4, +3, +2, +1, 0, −1, −2 or −3 with the passivant. In each charge that the passivated one held, it also relaxed any new form among the lowest two that another learned potential found from those forms and 32 or more distortions. For the passivated defect that search had two rounds, whose starts and forms are counted together, repeats included. The second had more and other distortions, and handed up to twice as many forms to r²SCAN. In the end, in the model of the images, one Gaussian and its dipole were replaced, unless that gave a lower energy, by three Gaussian charges of either sign, at the defect's centre and 4 Å above and below it, which add up to its own and are fitted to the far atoms' potential. The forms were then ranked again. HSE06 relaxed the lowest of them, and further starts. Each charge's lowest state was then solved again with a free spin and a search for lower electronic states. A charge counts only if it stays at the defect, and its periodic images are removed by this study's own solution of Komsa and Pasquarello's model for layered dielectrics. The single points are only of the charges that HSE06 holds. So small a cell can't show a shallow level. A layer's band edges are calculated apart, in the same functional on a k-mesh, and lined up by the potential at its inner atoms. They are the bulk material's, and lack a thin layer's confinement, though a monolayer's are those of the lone sheet. A crystal's have r²SCAN's shift from spin–orbit coupling, which nothing else has, and a glass's lie in the tails of its bands. No energy has vibrations or temperature.", "known_errors": "Against 10 measured activation energies of H₂'s reaction with dangling bonds and of the H's loss, with zero-point terms, HSE06 was 0.35 eV off on average (16% of their size). That missed our marks, but beat predicting no change between like cases. The others' mean misses were: HISS 0.36 eV (17%), r²SCAN 0.39 eV (18%). At the Si and Ge of a channel, its barriers counted from H₂ in the gas were on average 0.33 eV too low (21%), and its energies to free an H atom 0.48 eV too high (18%). Some of the measured barriers count from H₂ dissolved in the oxide, which could move that first error by 0.1 eV (6%) either way. Those are all in Si, SiGe, SiC or SiO₂, and no other material's, passivant's or step's energy was checked. r²SCAN's anharmonic X–H stretches were on average 2.6% from 12 measured ones, some of them on free surfaces. That failed our check, as it did no better between like cases than predicting no change. Against 10 measured levels of dangling bonds at Si and SiC under SiO₂, HSE06 was 0.58 eV off on average (28% of the gap). That failed our check, as it did no better between like cases than predicting no change. On Si its +1/0 levels were on average 0.31 eV too low (28%), and its 0/−1 levels 0.13 eV too high (12%). On SiC those of a C adatom over a second-layer C, which may not be the measured centre, were 2.01 eV too high (62%). On the hollow site, which was tried afterwards, its +1/0 level was 0.43 eV too low (13%), and its 0/−1 level 0.92 eV too high (28%). Against 46 measured levels of main-group defects in bulk crystals, placed in the middle of such stacks' channels, HSE06 gave a value for 43, and was 0.13 eV off on average (7% of the gap). That missed our marks, but beat predicting no change between like cases. Against 24 measured levels of transition metals placed likewise, HSE06 was 0.18 eV off on average (13% of the gap). That passed our check. Against 9 measured levels in insulators, which are less surely assigned, HSE06 gave a value for 7, and was 0.54 eV off on average (8% of the insulator's calculated gap), mostly too low. That missed our marks, but beat predicting no change between like cases. Against 36 measured valence offsets at insulators, HSE06 was 0.73 eV off on average (36% of their size), mostly too low. That missed our marks, but beat predicting no change between like cases. HSE06's isotropic hyperfine couplings were a median of 22% from 9 measured ones. That missed our marks, but beat predicting no change between like cases. This stack's HSE06 barrier for holes from Al₀.₂₅Ga₀.₇₅N into amorphous Al₂O₃, at its (0001) face, is 0.77 eV (77%) under the median of 2 laboratories' measurements. This stack's HSE06 barrier for electrons from Al₀.₂₅Ga₀.₇₅N into amorphous Al₂O₃, at its (0001) face, is 0.64 eV (30%) under one laboratory's measurement. A 4×4 k-mesh moved r²SCAN's formation energies of seven defects by up to 0.03 eV (about 1%) in a stack on Si that is 12 Å wide, and a Si vacancy's by 0.18 eV (about 5%) in one of 11 Å. The search for forms had one round unless the method says two, and it can miss a lower one, above all in a glass. After one round, a harder search put some charge over 0.1 eV lower in r²SCAN in 18 of 70 random defects, by 0.55 eV on average (19% of those formation energies) and up to 1.3. After two, a third round did so in 8 of 50 others, by 0.47 eV on average (23% of those formation energies) and up to 1.0. A state with fewer than two unpaired electrons had our DFT code's light search for lower electronic states, and its standard one lowered none of 180 such states. In 139 defects, VASP's r²SCAN levels on the same structures differed by 0.02 eV on average (0.8% of the first layer's HSE06 gap). In 73 cases drawn at random, a wider search from another seed found a passivated form over 0.1 eV lower in r²SCAN for 21, by up to 3.44 eV (74% of its binding energy). In 69 cases, VASP's r²SCAN binding energy on the same structures differed by 0.03 eV on average (0.5%).", "notes": ["The stack was built round an H atom at this site, so a larger passivant may have less room than one that was there as the insulator grew.", "In each charge the search preferred forms in which the passivant stays as a cap on that atom. One with other bonds can be lower.", "In HSE06 the passivant isn't only a cap, as it also bonds to other atoms: in charge +2, O162; in charge +1, Al271 and O272; in charge 0, Al271; in charge −1, Al199 and Al271. Such a charge's energies aren't those of one bond.", "In HSE06's charge +5 the passivant has left the defect's own atoms, and bonds to O162, O165 and O256.", "In HSE06's charge +4 the passivant has left the defect's own atoms, and bonds to O162, O165 and O256.", "In HSE06's charge +3 the passivant has left the defect's own atoms, and bonds to O162 and O165.", "Where a charge has rebonded, that goes into its binding and reaction energies too.", "With the passivant: In HSE06's charge +5, +4 and +3 every held start rebonded, so that the defect left the site at which it was made, or spread into the glass. A level to a charge that stayed includes that rearrangement, which needn't be undone when the carrier returns.", "With the passivant: The defect may have further levels in its own layer's wider gap, since a charge whose orbital lies in the bands of Al₀.₂₅Ga₀.₇₅N can't be kept on it here.", "With the passivant: A level within about 1 eV of an edge of amorphous Al₂O₃ may be that of a carrier which the glass traps by itself, beside the defect.", "With the passivant: In charge +4 it lies 0.2 Å into the amorphous Al₂O₃ from interface 1, the Ga face, (0001), of Al₀.₂₅Ga₀.₇₅N under Al₂O₃.", "With the passivant: In charge +1 it lies 0.2 Å into the amorphous Al₂O₃ from interface 1, the Ga face, (0001), of Al₀.₂₅Ga₀.₇₅N under Al₂O₃.", "With the passivant: At a level outside the gap of Al₀.₂₅Ga₀.₇₅N, one of the two charges would in time give its carrier to those bands. It stays at the defect here, since this thin cell's gap is wider or its own atoms hold it."], "conventions": "Edges, levels and orbitals count from each functional's own valence edge of Al₀.₂₅Ga₀.₇₅N, where that layer comes nearest to the bare defect. A built-in field makes that edge vary with depth, which moves any energy that changes the charge. A binding energy is what it takes to remove the passivant, and a reaction energy is negative where passivation gives energy off. A solid element has its r²SCAN structure, a dense k-mesh, and no spin unless it's Cr, Mn, Fe, Co or Ni. An energy at an edge or at mid-gap has the Fermi level there in Al₀.₂₅Ga₀.₇₅N, and each defect in its lowest held charge. Atoms keep their numbers in the clean stack, added ones follow those, and z runs across the layers. Each near atom is at its periodic image nearest the defect, so a bond may cross the cell's edge. An IAO charge is an atom's charge in our DFT code's intrinsic atomic orbitals.", "band_edges_eV": {"HSE06": {"Al₀.₂₅Ga₀.₇₅N": {"valence": 0.0, "conduction": 3.71}, "amorphous Al₂O₃": {"valence": -0.22, "conduction": 5.21}}, "HISS": {"Al₀.₂₅Ga₀.₇₅N": {"valence": 0.0, "conduction": 4.6}, "amorphous Al₂O₃": {"valence": -0.44, "conduction": 6.06}}, "TASK": {"Al₀.₂₅Ga₀.₇₅N": {"valence": 0.0, "conduction": 3.67}, "amorphous Al₂O₃": {"valence": -0.07, "conduction": 6.04}}, "r²SCAN": {"Al₀.₂₅Ga₀.₇₅N": {"valence": 0.0, "conduction": 2.89}, "amorphous Al₂O₃": {"valence": 0.03, "conduction": 4.41}}, "G₀W₀ from HSE06, in the bulk crystal, on HSE06's scale, with no like correction to the defect's levels": {"known_error": "G₀W₀'s edges aren't shown to be better than the hybrids'. It has no vertex terms or vibrations, its gap of Si is 1.41 eV, or 26% over the 1.12 measured at room temperature, and a start from r²SCAN made seven crystals' gaps 6 to 15% narrower.", "Al₀.₂₅Ga₀.₇₅N": {"valence": -0.83, "conduction": 3.65}}}, "binding_energy_eV": {"against a free S atom": {"with both in charge +1": {"HSE06": 1.55, "HISS": 1.57, "r²SCAN": 1.73}, "with both in charge 0": {"HSE06": 2.23, "HISS": 2.26, "r²SCAN": 2.47}, "with both in charge −1": {"HSE06": 3.88, "HISS": 3.99, "r²SCAN": 4.05}, "at the valence edge": {"HSE06": 2.35, "HISS": 3.87, "r²SCAN": 1.73}, "at mid-gap": {"HSE06": 1.55, "HISS": 1.57, "r²SCAN": 1.84}, "at the conduction edge": {"HSE06": 3.88, "HISS": 3.99, "r²SCAN": 4.05}}}, "reaction_energy_at_mid-gap_eV": {"exchanging atoms with orthorhombic S₈": {"HSE06": 1.3, "HISS": 1.13, "r²SCAN": 1.11}, "from H₂S, giving off H₂": {"HSE06": 1.72, "HISS": 1.62, "r²SCAN": 1.39}}, "effect on the gap of Al₀.₂₅Ga₀.₇₅N": {"bare, it has a deep level in the gap; with the passivant, it has a deep level in the gap, with a charge that has rebonded": ["HSE06", "HISS"], "bare, it has a deep level in the gap; with the passivant, it has a deep level in the gap": ["TASK", "r²SCAN"]}, "lowest_held_charges_as_the_Fermi_level_rises_through_that_gap": {"bare": {"HSE06": ["+1", "0", "−1"], "HISS": ["+1", "0", "−1"], "TASK": ["+1", "0", "−1"], "r²SCAN": ["+1", "0", "−1"]}, "passivated": {"HSE06": ["+5", "+3", "+1", "−1"], "HISS": ["+5", "+3", "+1", "−1"], "TASK": ["+1", "−1"], "r²SCAN": ["+1", "−1"]}}, "charge_transition_levels_eV": {"bare": {"+1/0": {"HSE06": 2.97, "HISS": 3.46, "TASK": 2.5, "r²SCAN": 2.28}, "0/−1": {"HSE06": 3.43, "HISS": 3.99, "TASK": 3.14, "r²SCAN": 2.82}}, "passivated": {"+5/+4, which are never the lowest together in HSE06": {"HSE06": 2.14, "HISS": 2.7, "TASK": 1.71}, "+5/+3": {"HSE06": 0.12, "HISS": 0.52, "TASK": -0.49}, "+4/+3, which are never the lowest together in HSE06": {"HSE06": -1.91, "HISS": -1.65, "TASK": -2.69}, "+3/+2, which are never the lowest together in HSE06": {"HSE06": 0.85, "HISS": 1.26, "TASK": 0.12}, "+3/+1": {"HSE06": 0.28, "HISS": 0.63, "TASK": -0.37}, "+2/+1, which are never the lowest together in HSE06": {"HSE06": -0.28, "HISS": 0.0, "TASK": -0.86, "r²SCAN": -0.78}, "+1/0, which are never the lowest together in HSE06": {"HSE06": 2.29, "HISS": 2.76, "TASK": 1.56, "r²SCAN": 1.54}, "+1/−1": {"HSE06": 2.03, "HISS": 2.52, "TASK": 1.25, "r²SCAN": 1.39}, "0/−1, which are never the lowest together in HSE06": {"HSE06": 1.78, "HISS": 2.27, "TASK": 0.93, "r²SCAN": 1.24}}}, "agreement_of_the_functionals": {"spread_of_the_binding_energy_at_mid-gap": "0.29 eV, or 19% of HSE06's binding energy", "all_give_the_reaction_with_the_elements_one_sign": true}, "bare_at_mid-gap_in_HSE06": [{"charge": "+1", "net_spin_moment_mu_B": 0, "atoms": [{"atom": "Ga144", "bonds_angstrom": {"N135": 1.883, "N126": 1.886, "N130": 1.888}, "bond_angles_degrees": [115.4, 118.8, 121.8], "iao_charge": 0.94, "iao_charge_in_the_clean_stack": 0.66}], "largest_move_of_a_host_atom_angstrom": {"within 5 Å": 0.38, "beyond": 0.18}, "included_correction_for_periodic_images_eV": 0.13}], "passivated_in_HSE06": [{"charge": "+5", "net_spin_moment_mu_B": 0, "atoms": [{"atom": "S286", "bonds_angstrom": {"O256": 1.506, "O165": 1.528, "O162": 1.605}, "bond_angles_degrees": [103.5, 104.9, 104.9], "iao_charge": 1.72}, {"atom": "Ga144", "bonds_angstrom": {"N130": 1.876, "N135": 1.888, "N126": 1.891}, "bond_angles_degrees": [116.3, 120.6, 120.9], "iao_charge": 0.88, "iao_charge_in_the_clean_stack": 0.66}, {"atom": "O162", "bonds_angstrom": {"S286": 1.605, "Al147": 1.938, "Al200": 2.162}, "bond_angles_degrees": [109.0, 116.5, 116.6], "iao_charge": -0.75, "iao_charge_in_the_clean_stack": -0.9}, {"atom": "Al228", "bonds_angstrom": {"O278": 1.78, "O158": 1.8, "O171": 1.814, "O212": 1.842}, "bond_angles_degrees": [83.0, 86.2, 100.9, 108.1, 126.6, 150.0], "iao_charge": 1.34, "iao_charge_in_the_clean_stack": 1.34}, {"atom": "O165", "bonds_angstrom": {"S286": 1.528, "Ga150": 2.07}, "bond_angles_degrees": [119.2], "iao_charge": -0.76, "iao_charge_in_the_clean_stack": -0.85}, {"atom": "Al211", "bonds_angstrom": {"O161": 1.718, "O164": 1.78, "O232": 1.856, "O246": 1.936, "O267": 2.089}, "iao_charge": 1.31, "iao_charge_in_the_clean_stack": 1.29}, {"atom": "Al275", "bonds_angstrom": {"O197": 1.863, "O154": 1.888, "O151": 1.898, "O176": 1.901, "O267": 2.02}, "iao_charge": 1.33, "iao_charge_in_the_clean_stack": 1.29}, {"atom": "Al173", "bonds_angstrom": {"O201": 1.753, "O172": 1.776, "O263": 1.782, "O221": 1.796}, "bond_angles_degrees": [89.1, 100.4, 107.6, 109.0, 116.9, 127.1], "iao_charge": 1.36, "iao_charge_in_the_clean_stack": 1.31}], "new_bonds_angstrom": {"O162–S286": 1.61, "O165–S286": 1.53, "Al204–O267": 1.87, "Al211–O246": 1.94, "O212–Al228": 1.84, "O219–Al247": 2.02, "Al247–O265": 1.85, "O256–S286": 1.51}, "broken_bonds_angstrom": {"O162–Al228": 2.61, "O165–Al211": 2.58, "O165–Al275": 2.96, "Al173–O265": 2.96, "Al196–O234": 2.61, "O212–Al231": 2.74, "Al247–O256": 5.12, "O256–Al271": 2.33, "Al262–O267": 2.6}, "largest_move_of_a_host_atom_angstrom": {"within 5 Å": 1.8, "beyond": 1.76}, "localised_orbitals": [{"eV": 3.4, "spin": "both", "filling": 0.0, "share_on_the_near_atoms": 0.53, "largest_shares": {"Ga144": 0.17, "S286": 0.1, "N135": 0.04, "N130": 0.03}}, {"eV": 3.92, "spin": "both", "filling": 0.0, "share_on_the_near_atoms": 0.5, "largest_shares": {"S286": 0.18, "O165": 0.05, "O256": 0.05, "O162": 0.04}}], "included_correction_for_periodic_images_eV": 3.04}, {"charge": "+4", "net_spin_moment_mu_B": 1, "atoms": [{"atom": "S286", "bonds_angstrom": {"O165": 1.516, "O256": 1.533, "O162": 1.653}, "bond_angles_degrees": [101.2, 103.2, 107.5], "iao_charge": 1.69}, {"atom": "Ga144", "bonds_angstrom": {"N130": 1.955, "N135": 1.974, "N126": 2.009}, "bond_angles_degrees": [109.7, 110.3, 111.4], "iao_charge": 0.54, "iao_charge_in_the_clean_stack": 0.66}, {"atom": "O162", "bonds_angstrom": {"S286": 1.653, "Al147": 1.97, "Al200": 2.078}, "bond_angles_degrees": [106.6, 116.9, 117.5], "iao_charge": -0.74, "iao_charge_in_the_clean_stack": -0.9}, {"atom": "Al228", "bonds_angstrom": {"O278": 1.781, "O158": 1.8, "O171": 1.82, "O212": 1.86}, "bond_angles_degrees": [82.3, 84.5, 101.4, 108.9, 124.1, 149.4], "iao_charge": 1.33, "iao_charge_in_the_clean_stack": 1.34}, {"atom": "O165", "bonds_angstrom": {"S286": 1.516, "Ga150": 2.149}, "bond_angles_degrees": [127.2], "iao_charge": -0.77, "iao_charge_in_the_clean_stack": -0.85}, {"atom": "Al211", "bonds_angstrom": {"O161": 1.716, "O164": 1.783, "O232": 1.857, "O246": 1.934, "O267": 2.048}, "iao_charge": 1.31, "iao_charge_in_the_clean_stack": 1.29}, {"atom": "Al275", "bonds_angstrom": {"O197": 1.871, "O151": 1.885, "O154": 1.887, "O176": 1.894, "O267": 2.028}, "iao_charge": 1.33, "iao_charge_in_the_clean_stack": 1.29}, {"atom": "Al173", "bonds_angstrom": {"O201": 1.749, "O172": 1.774, "O263": 1.781, "O221": 1.797}, "bond_angles_degrees": [89.1, 100.4, 107.2, 109.2, 116.9, 127.2], "iao_charge": 1.35, "iao_charge_in_the_clean_stack": 1.31}], "new_bonds_angstrom": {"O162–S286": 1.65, "O165–S286": 1.52, "Al204–O267": 1.87, "Al211–O246": 1.93, "O212–Al228": 1.86, "O219–Al247": 2.04, "Al247–O265": 1.86, "O256–S286": 1.53}, "broken_bonds_angstrom": {"O162–Al228": 2.46, "O165–Al211": 2.75, "O165–Al275": 3.05, "Al173–O265": 2.95, "Al196–O234": 2.64, "O212–Al231": 2.71, "Al247–O256": 4.96, "Al262–O267": 2.65}, "largest_move_of_a_host_atom_angstrom": {"within 5 Å": 1.66, "beyond": 1.74}, "hirshfeld_spins": {"Ga144": 0.4, "S286": 0.09, "N130": 0.08, "N135": 0.07}, "hyperfine_couplings_MHz": [{"atom": "Ga144", "isotope": "Ga-69", "isotropic": 2422.6, "principal_values": [2327.0, 2330.0, 2610.9]}, {"atom": "S286", "isotope": "S-33", "isotropic": 118.0, "principal_values": [108.5, 113.9, 131.5]}, {"atom": "N135", "isotope": "N-14", "isotropic": 33.9, "principal_values": [30.5, 30.6, 40.6]}, {"atom": "N130", "isotope": "N-14", "isotropic": 30.8, "principal_values": [26.4, 26.5, 39.5]}], "localised_orbitals": [{"eV": 1.33, "spin": "up", "filling": 1.0, "share_on_the_near_atoms": 0.82, "largest_shares": {"Ga144": 0.4, "N130": 0.09, "S286": 0.08, "N135": 0.08}}, {"eV": 3.1, "spin": "down", "filling": 0.0, "share_on_the_near_atoms": 0.61, "largest_shares": {"Ga144": 0.25, "S286": 0.08, "N130": 0.06, "N135": 0.06}}, {"eV": 3.9, "spin": "up", "filling": 0.0, "share_on_the_near_atoms": 0.5, "largest_shares": {"S286": 0.19, "O165": 0.07, "O162": 0.04, "Ga150": 0.04}}], "included_correction_for_periodic_images_eV": 1.89}, {"charge": "+3", "net_spin_moment_mu_B": 0, "atoms": [{"atom": "S286", "bonds_angstrom": {"O165": 1.632, "O162": 1.648}, "bond_angles_degrees": [105.2], "iao_charge": 0.91}, {"atom": "Ga144", "bonds_angstrom": {"N135": 1.901, "N126": 1.901, "N130": 1.912}, "bond_angles_degrees": [112.0, 115.2, 122.5], "iao_charge": 0.85, "iao_charge_in_the_clean_stack": 0.66}, {"atom": "O162", "bonds_angstrom": {"S286": 1.648, "Al147": 1.874, "Al200": 2.072}, "bond_angles_degrees": [109.7, 113.1, 119.8], "iao_charge": -0.7, "iao_charge_in_the_clean_stack": -0.9}, {"atom": "Al228", "bonds_angstrom": {"O171": 1.756, "O278": 1.763, "O158": 1.793, "O212": 1.865}, "bond_angles_degrees": [84.2, 85.5, 98.5, 109.7, 122.5, 151.1], "iao_charge": 1.34, "iao_charge_in_the_clean_stack": 1.34}, {"atom": "O165", "bonds_angstrom": {"S286": 1.632, "Al211": 1.938, "Ga150": 1.979}, "bond_angles_degrees": [110.6, 114.9, 117.7], "iao_charge": -0.68, "iao_charge_in_the_clean_stack": -0.85}, {"atom": "Al275", "bonds_angstrom": {"O197": 1.862, "O176": 1.878, "O154": 1.917, "O151": 1.947, "O267": 1.967}, "iao_charge": 1.31, "iao_charge_in_the_clean_stack": 1.29}, {"atom": "Al173", "bonds_angstrom": {"O201": 1.799, "O221": 1.818, "O172": 1.824, "O265": 1.833}, "bond_angles_degrees": [97.0, 98.7, 104.7, 108.2, 113.6, 129.9], "iao_charge": 1.33, "iao_charge_in_the_clean_stack": 1.31}, {"atom": "O263", "bonds_angstrom": {"Al248": 1.769, "Al252": 1.777}, "bond_angles_degrees": [145.8], "iao_charge": -0.91, "iao_charge_in_the_clean_stack": -0.89}], "new_bonds_angstrom": {"O162–S286": 1.65, "O165–S286": 1.63, "O212–Al228": 1.87}, "broken_bonds_angstrom": {"O162–Al228": 2.67, "O165–Al275": 2.82, "Al173–O263": 2.48}, "largest_move_of_a_host_atom_angstrom": {"within 5 Å": 0.78, "beyond": 0.21}, "localised_orbitals": [{"eV": 3.7, "spin": "both", "filling": 0.0, "share_on_the_near_atoms": 0.68, "largest_shares": {"S286": 0.23, "Ga144": 0.13, "O165": 0.1, "O162": 0.04}}, {"eV": 3.85, "spin": "both", "filling": 0.0, "share_on_the_near_atoms": 0.68, "largest_shares": {"S286": 0.3, "O162": 0.1, "Ga144": 0.07, "O165": 0.05}}], "included_correction_for_periodic_images_eV": 1.09}, {"charge": "+2", "net_spin_moment_mu_B": 1, "atoms": [{"atom": "S286", "bonds_angstrom": {"O162": 1.642, "Ga144": 2.658}, "bond_angles_degrees": [102.3], "iao_charge": 0.58}, {"atom": "Ga144", "bonds_angstrom": {"N135": 1.91, "N126": 1.911, "N130": 1.927, "S286": 2.658}, "bond_angles_degrees": [81.2, 95.8, 110.3, 113.5, 121.7, 132.9], "iao_charge": 0.82, "iao_charge_in_the_clean_stack": 0.66}, {"atom": "O162", "bonds_angstrom": {"S286": 1.642, "Al147": 1.883, "Al200": 2.185}, "bond_angles_degrees": [111.4, 114.5, 114.6], "iao_charge": -0.67, "iao_charge_in_the_clean_stack": -0.9}, {"atom": "Al228", "bonds_angstrom": {"O171": 1.766, "O278": 1.766, "O158": 1.784, "O212": 1.882}, "bond_angles_degrees": [83.4, 83.8, 97.9, 110.9, 121.1, 151.0], "iao_charge": 1.33, "iao_charge_in_the_clean_stack": 1.34}], "new_bonds_angstrom": {"Ga144–S286": 2.66, "O162–S286": 1.64, "O212–Al228": 1.88}, "broken_bonds_angstrom": {"O162–Al228": 2.46}, "largest_move_of_a_host_atom_angstrom": {"within 5 Å": 0.43, "beyond": 0.13}, "hirshfeld_spins": {"S286": 0.65, "O162": 0.12}, "hyperfine_couplings_MHz": [{"atom": "S286", "isotope": "S-33", "isotropic": 18.8, "principal_values": [-63.0, -58.1, 177.6]}, {"atom": "O165", "isotope": "O-17", "isotropic": -32.2, "principal_values": [-62.8, -17.0, -16.8]}, {"atom": "O162", "isotope": "O-17", "isotropic": -14.0, "principal_values": [-57.1, 7.0, 8.1]}, {"atom": "O272", "isotope": "O-17", "isotropic": -10.9, "principal_values": [-20.2, -6.5, -6.0]}], "localised_orbitals": [{"eV": 1.0, "spin": "down", "filling": 0.0, "share_on_the_near_atoms": 0.93, "largest_shares": {"S286": 0.62, "O162": 0.12}}, {"eV": 3.7, "spin": "up", "filling": 0.0, "share_on_the_near_atoms": 0.44, "largest_shares": {"Ga144": 0.11, "S286": 0.11, "O162": 0.05, "N130": 0.04}}, {"eV": 3.99, "spin": "up", "filling": 0.0, "share_on_the_near_atoms": 0.51, "largest_shares": {"S286": 0.18, "Ga144": 0.1, "O162": 0.08, "O272": 0.04}}], "included_correction_for_periodic_images_eV": 0.49}, {"charge": "+1", "net_spin_moment_mu_B": 0, "atoms": [{"atom": "S286", "bonds_angstrom": {"O272": 1.706, "Ga144": 2.392, "Al271": 2.5}, "bond_angles_degrees": [80.7, 101.8, 147.2], "iao_charge": 0.23}, {"atom": "Ga144", "bonds_angstrom": {"N126": 1.93, "N135": 1.934, "N130": 1.946, "S286": 2.392}, "bond_angles_degrees": [95.1, 104.0, 108.5, 113.9, 117.0, 117.8], "iao_charge": 0.77, "iao_charge_in_the_clean_stack": 0.66}, {"atom": "Al173", "bonds_angstrom": {"O201": 1.776, "O221": 1.817, "O172": 1.828, "O265": 1.836}, "bond_angles_degrees": [99.2, 99.5, 104.9, 105.9, 113.9, 129.5], "iao_charge": 1.32, "iao_charge_in_the_clean_stack": 1.31}, {"atom": "O263", "bonds_angstrom": {"Al248": 1.759, "Al252": 1.785}, "bond_angles_degrees": [148.0], "iao_charge": -0.91, "iao_charge_in_the_clean_stack": -0.89}, {"atom": "Al271", "bonds_angstrom": {"O171": 1.713, "O180": 1.811, "O284": 1.815, "O256": 1.864, "S286": 2.5}, "iao_charge": 1.25, "iao_charge_in_the_clean_stack": 1.34}, {"atom": "O272", "bonds_angstrom": {"S286": 1.706, "Al186": 1.827, "Al199": 1.838}, "bond_angles_degrees": [111.2, 116.5, 131.2], "iao_charge": -0.74, "iao_charge_in_the_clean_stack": -0.89}], "new_bonds_angstrom": {"Ga144–S286": 2.39, "Al271–S286": 2.5, "O272–S286": 1.71}, "broken_bonds_angstrom": {"Al173–O263": 2.51, "Al271–O272": 2.79}, "largest_move_of_a_host_atom_angstrom": {"within 5 Å": 0.77, "beyond": 0.21}, "localised_orbitals": [{"eV": 3.98, "spin": "both", "filling": 0.0, "share_on_the_near_atoms": 0.51, "largest_shares": {"S286": 0.2, "O272": 0.08, "Ga144": 0.05, "Al271": 0.03}}, {"eV": 4.24, "spin": "both", "filling": 0.0, "share_on_the_near_atoms": 0.4, "largest_shares": {"S286": 0.17, "O272": 0.07, "Ga144": 0.03}}], "included_correction_for_periodic_images_eV": 0.13, "near_atoms_angstrom": {"Ga144": [0.21, 0.29, -1.04], "S286": [-0.12, -0.09, 1.3], "N126": [-1.59, -0.18, -1.55], "N135": [1.61, -0.95, -1.52], "O272": [1.1, 0.87, 1.98], "N130": [0.74, 2.08, -1.6], "Al147": [-2.01, -1.96, -1.05], "O162": [-2.23, -1.96, 0.71], "Ga150": [1.16, -2.75, -1.0], "Al199": [0.82, 2.66, 1.64], "O165": [1.51, -2.92, 0.81], "Ga145": [-0.64, 3.37, -1.11], "Al271": [-1.29, 0.61, 3.39], "Al148": [2.46, 2.59, -1.0], "Ga111": [-1.55, -0.19, -3.53], "Al186": [2.24, 0.04, 3.14], "Ga120": [1.6, -0.96, -3.51], "O171": [-2.78, -0.04, 2.85], "O180": [-1.2, 2.39, 3.04], "N99": [0.25, 0.33, -4.1], "Al115": [0.72, 2.08, -3.54], "O256": [-0.35, -0.74, 4.27], "O284": [-2.05, 0.89, 5.02], "Al252": [3.98, 1.56, 4.5], "O201": [-4.31, 1.9, 5.22], "O263": [4.81, 0.85, 5.91], "Al173": [-4.65, 1.9, 6.97], "Al248": [4.92, -0.46, 7.07], "O265": [-3.17, 2.81, 7.56], "O221": [-4.66, 0.14, 7.43], "O172": [-5.91, 3.19, 7.24]}}, {"charge": "0", "net_spin_moment_mu_B": 1, "atoms": [{"atom": "S286", "bonds_angstrom": {"Ga144": 2.233, "Al271": 2.575}, "bond_angles_degrees": [142.6], "iao_charge": -0.12}, {"atom": "Ga144", "bonds_angstrom": {"N130": 1.948, "N135": 1.952, "N126": 1.967, "S286": 2.233}, "bond_angles_degrees": [91.0, 103.2, 108.4, 112.5, 116.3, 125.0], "iao_charge": 0.73, "iao_charge_in_the_clean_stack": 0.66}], "new_bonds_angstrom": {"Ga144–S286": 2.23, "Al271–S286": 2.58}, "largest_move_of_a_host_atom_angstrom": {"within 5 Å": 0.22, "beyond": 0.07}, "hirshfeld_spins": {"S286": 0.62, "O272": 0.18}, "hyperfine_couplings_MHz": [{"atom": "S286", "isotope": "S-33", "isotropic": 29.0, "principal_values": [-44.6, -43.4, 175.0]}, {"atom": "O272", "isotope": "O-17", "isotropic": -91.2, "principal_values": [-158.2, -57.8, -57.5]}, {"atom": "Ga144", "isotope": "Ga-69", "isotropic": -72.7, "principal_values": [-78.1, -72.8, -67.1]}, {"atom": "O162", "isotope": "O-17", "isotropic": -28.9, "principal_values": [-45.7, -20.5, -20.3]}], "localised_orbitals": [{"eV": 0.0, "spin": "up", "filling": 1.0, "share_on_the_near_atoms": 0.84, "largest_shares": {"S286": 0.61}}, {"eV": 0.27, "spin": "down", "filling": 1.0, "share_on_the_near_atoms": 0.88, "largest_shares": {"S286": 0.65}}, {"eV": 0.54, "spin": "up", "filling": 1.0, "share_on_the_near_atoms": 0.91, "largest_shares": {"S286": 0.51, "O272": 0.2}}, {"eV": 3.09, "spin": "down", "filling": 0.0, "share_on_the_near_atoms": 0.92, "largest_shares": {"S286": 0.57, "O272": 0.17}}], "included_correction_for_periodic_images_eV": 0.0}, {"charge": "−1", "net_spin_moment_mu_B": 0, "atoms": [{"atom": "S286", "bonds_angstrom": {"Ga144": 2.184, "Al199": 2.315, "Al271": 2.607}, "bond_angles_degrees": [70.2, 104.3, 147.2], "iao_charge": -0.38}, {"atom": "Ga144", "bonds_angstrom": {"N126": 1.962, "N130": 1.966, "N135": 1.971, "S286": 2.184}, "bond_angles_degrees": [103.5, 106.4, 107.9, 111.3, 112.3, 115.1], "iao_charge": 0.71, "iao_charge_in_the_clean_stack": 0.66}], "new_bonds_angstrom": {"Ga144–S286": 2.18, "Al199–S286": 2.31, "Al271–S286": 2.61}, "largest_move_of_a_host_atom_angstrom": {"within 5 Å": 0.9, "beyond": 0.15}, "localised_orbitals": [{"eV": 0.05, "spin": "both", "filling": 1.0, "share_on_the_near_atoms": 0.7, "largest_shares": {"S286": 0.41, "N130": 0.06}}, {"eV": 0.41, "spin": "both", "filling": 1.0, "share_on_the_near_atoms": 0.82, "largest_shares": {"S286": 0.4, "O272": 0.17, "N135": 0.07}}, {"eV": 0.67, "spin": "both", "filling": 1.0, "share_on_the_near_atoms": 0.89, "largest_shares": {"S286": 0.59, "O272": 0.09}}], "included_correction_for_periodic_images_eV": 0.14}], "higher_forms_with_the_passivant": {"charge +1": {"r²SCAN": [{"eV_higher": 0.52, "net_spin_moment_mu_B": 0, "new_bonds_angstrom": {"Ga144–S286": 2.43, "O162–S286": 1.83, "O212–Al228": 2.01, "Al271–S286": 2.61}}, {"eV_higher": 0.8, "net_spin_moment_mu_B": 0, "new_bonds_angstrom": {"N135–S286": 1.91, "Ga144–S286": 2.12}, "broken_bonds_angstrom": {"N135–Ga144": 2.48}}]}, "charge −1": {"r²SCAN": [{"eV_higher": 0.43, "net_spin_moment_mu_B": 0, "new_bonds_angstrom": {"Ga136–S286": 2.55, "Ga144–S286": 2.2, "Al186–S286": 2.56, "Al199–S286": 2.35}}]}}, "charges_tried_and_not_held_with_the_passivant": {"r²SCAN": {"+4": "a hole lay in the stack's own filled states, wholly or in part", "+3": "a hole lay in the stack's own filled states, wholly or in part", "−2": "an electron lay in the stack's own empty states, wholly or in part", "−3": "an electron lay in the stack's own empty states, wholly or in part"}}, "run_times": ["r²SCAN relaxation in our DFT code, 5 runs (284 to 285 atoms): 55 to 374 s each on 16 vCPUs (AMD EPYC, Intel Xeon).", "search of the defect's forms with the learned potential PET-MAD, 3 runs (284 to 285 atoms): 172 to 338 s each on 16 vCPUs (Intel Xeon).", "r²SCAN single point with a search for lower states in our DFT code, 4 runs (284 to 285 atoms): 111 to 289 s each on 16 vCPUs (AMD EPYC, Intel Xeon).", "r²SCAN rough single points on the proposed forms in our DFT code, 5 runs (284 to 285 atoms): 38 to 299 s each on 16 vCPUs (AMD EPYC, AMD EPYC 9755, Intel Xeon 6975P-C, Intel Xeon Platinum 8375C).", "HSE06 relaxation in our DFT code (285 atoms): 322 s on 16 vCPUs (AMD EPYC).", "HSE06 single point with a search for lower states in our DFT code, 4 runs (284 to 285 atoms): 36 to 44 s each on one H200.", "HSE06 relaxation in our DFT code, 3 runs (284 atoms): 21 to 24 s each on one H200.", "r²SCAN relaxation in our DFT code, 35 runs (285 atoms): 12 to 48 s each on one H100.", "relaxations with a learned potential, and not DFT, 8 runs (285 atoms): 9 to 19 s each on one shared H100.", "r²SCAN single point with a search for lower states in our DFT code, 4 runs (285 atoms): 12 to 16 s each on one H100.", "HSE06 relaxation in our DFT code, 11 runs (285 atoms): 17 to 76 s each on one H100.", "HSE06 single point with a search for lower states in our DFT code, 7 runs (285 atoms): 36 to 55 s each on one H100.", "HISS single point with a search for lower states in our DFT code, 4 runs (284 to 285 atoms): 59 to 118 s each on one H200.", "TASK single point with a search for lower states in our DFT code, 4 runs (284 to 285 atoms): 131 to 244 s each on 16 vCPUs (AMD EPYC, Intel Xeon).", "HISS single point with a search for lower states in our DFT code, 7 runs (285 atoms): 52 to 78 s each on one H100.", "TASK single point with a search for lower states in our DFT code, 7 runs (285 atoms): 12 to 24 s each on one H100."]}